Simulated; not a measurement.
{"formula": "La3Cu4Ga4", "space_group": "Immm", "property": "electric field gradients and quadrupole couplings", "method": {"name": "r²SCAN", "program": "dft", "known_error": "In our tests on 74 crystals, 83 quadrupole couplings of various elements lay typically 10% from the measured ones, and within 25% four times in five, though small ones can be far off."}, "caution": "Some of these results are doubtful; see the notes after them.", "values": {"sites": null}, "structure": {"cell": {"a": 4.17, "b": 4.248, "c": 25.59}, "sites": [["La", "2a", 0, 0, 0], ["La", "4j", 0.5, 0, 0.3494], ["Cu", "4i", 0, 0, 0.4511], ["Cu", "4j", 0.5, 0, 0.1967], ["Ga", "4i", 0, 0, 0.2502], ["Ga", "4j", 0.5, 0, 0.0994]], "relaxed_in": "r²SCAN", "starting_structure": "a calculated one from the Alexandria database"}, "ground_state": {"method": "r²SCAN", "program": "dft", "energy_above_hull_meV_per_atom": 50, "magnetic_order": "none"}, "notes_on_the_results": {"notes": ["The gradients are for atoms at rest. Vzz is the tensor's principal value of largest size, in 10²¹ V/m², and η its asymmetry. C_Q is the size of eQVzz/h, for ⁶³Cu, which has spin 3/2 and Q = −220 mb (Stone, IAEA, INDC(NDS)-0833, 2021). A site's number counts its element's sites in the structure's order. None is given as a value, since a gradient at Cu didn't settle.", "At Cu1, Vzz = +7.97 along a and η = 0.22, so ⁶³Cu has C_Q = 42.4 MHz and its NQR line at 21.4 MHz.", "The gradient at Cu2 didn't settle, since its Vzz of about +0.43 changes by 0.12 on a coarser mesh of k-points.", "By Löwdin's projections, Cu1's d orbitals hold 9.70 electrons, and dxy + dx²−y² − (dxz + dyz)/2 − dz² is −0.02, with z along the axis of Vzz. These counts move charge from anions to cations, so they compare only between sites with like neighbours, and to about 0.03 electron. A positive imbalance makes Vzz more positive, but uneven p orbitals, which aren't counted, often outweigh it.", "Vzz at other sites: La1 +13.9, La2 +7.05, Ga1 −5.37, Ga2 +5.82.", "At another element's site that isn't called unsure, a coarser mesh of k-points may change the gradient by up to a quarter, or by 0.04 × 10²¹ V/m² where it is small.", "The remaining notes are on the crystal's structure and ground state.", "Another structure of this formula, one from Alexandria in space group Immm too but with its atoms arranged differently, lies 15 meV per atom below the crystal."]}, "run_times": {"this_property": ["r²SCAN single point with electric field gradients (11 atoms, 880 k-points): 27 s on 16 vCPUs (Intel Xeon).", "r²SCAN single point with electric field gradients (11 atoms, 400 k-points): 37 s on 4 vCPUs (Intel Xeon).", "r²SCAN single point (11 atoms, 400 k-points): 37 s on 4 vCPUs (AMD EPYC).", "Together these used 12 vCPU-minutes."]}}